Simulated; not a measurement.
{"formula": "Co4Ni15Ga", "space_group": "P4/mmm", "property": "orbital make-up of the electronic states", "method": {"name": "r²SCAN, with Löwdin's projections of the states", "program": "our DFT code", "known_error": "In our tests on 61 crystals, our DFT code and VASP agreed within 0.05 eV on a centre and 1 point on a share nine times in ten, but another choice of orbitals often changes a share by 10 to 60% of itself, and typically moves a centre by 0.1 eV, or by 0.3 for an early metal's d and 0.7 for a metal's p."}, "notes": ["Our DFT code projects the states on free atoms' orbitals, made orthogonal by Löwdin's method, and our own script averages over energy, so counts and shares are approximate.", "A shell's centre is the mean energy of the middle 80% of its filled states, over all its element's atoms, and its marks are the means around their 10% and 90% points. Its count includes its share of the bonds, so a formally empty shell has one too.", "Energies are from the Fermi level, and states are counted down to −12 eV, or −17 for Ga 4s and Ga 4p. A shell may have gaps between its marks, so its centre is a mean and needn't be a level. Weight in a distant band can pull a mark far out, and the centre too.", "Densities of states are of both spins, and are converged to about 5%, except beside narrow peaks and in dips. Those at the Fermi level are averaged over about 0.1 eV, so beside a steep edge they take in its tail.", "The rest of the states lies in shells that aren't named, such as most elements' outer s, or in no orbital, as between the atoms. Most metals' empty p shells aren't projected on, so their neighbours' counts and shares take in part of that weight.", "The remaining notes are on the crystal's structure and ground state.", "r²SCAN puts the magnetic metals Cr, Fe and Co too low in energy beside many of their compounds, so one that has been made can seem unstable, most of all where that element is among its competing phases.", "r²SCAN can give a metal moments that are too large, or that the real one lacks, and can choose the wrong order."], "structure": {"cell": {"a": 3.492, "c": 17.6}, "sites": [["Co", "2g", 0, 0, 0.2014], ["Co", "2g", 0, 0, 0.4013], ["Ni", "1c", 0.5, 0.5, 0], ["Ni", "2e", 0, 0.5, 0.5], ["Ni", "2h", 0.5, 0.5, 0.2016], ["Ni", "2h", 0.5, 0.5, 0.4002], ["Ni", "4i", 0, 0.5, 0.1028], ["Ni", "4i", 0, 0.5, 0.3015], ["Ga", "1a", 0, 0, 0]], "relaxed_in": "r²SCAN", "starting_structure": "a calculated one from the Alexandria database"}, "values": {"filled_shells": {"Co 3d": {"electrons_per_atom": 7.7, "centre_eV": -2.9, "lower_mark_eV": -4.9, "upper_mark_eV": -0.7}, "Ni 3d": {"electrons_per_atom": 8.8, "centre_eV": -2.41, "lower_mark_eV": -4.4, "upper_mark_eV": -0.9}, "Ga 4s": {"electrons_per_atom": 1.3, "centre_eV": -7.73, "lower_mark_eV": -10.2, "upper_mark_eV": -2.6}, "Ga 4p": {"electrons_per_atom": 2.6, "centre_eV": -4.49, "lower_mark_eV": -7.6, "upper_mark_eV": -1.6}}, "states_at_the_fermi_level_per_eV_per_atom": 0.93, "mean_states_per_eV_per_atom_in_ranges_from_the_fermi_level": {"−1.5 to 0 eV": 1.49, "−0.3 to 0 eV": 0.88, "0 to 0.3 eV": 1.0, "0 to 1.5 eV": 0.77}, "shares_at_the_fermi_level_percent": {"Ni 3d": 62, "Co 3d": 28, "Ga 4p": 1, "the rest": 9}, "states_at_the_fermi_level_per_eV_per_atom_of_its_element": {"Co 3d": 1.3, "Ni 3d": 0.77, "Ga 4s": 0.058, "Ga 4p": 0.19}}, "ground_state": {"method": "r²SCAN", "program": "our DFT code", "energy_above_hull_meV_per_atom": 22, "magnetic_order": "ferromagnetic"}, "notes_on_the_results": {"notes": ["Within 1.5 eV of the Fermi level the density of states, per eV and atom and averaged over about 0.1 eV, is highest (3.13) at −1.40 eV. Within 1.5 eV of the Fermi level it is lowest (0.30) at the upper end of that range."]}, "run_times": {"this_property": ["Our DFT code, r²SCAN single point with density of states, 2 runs (20 atoms, 1,444-point k-mesh for the density of states, spin-polarised): 4.5 min (300 k-points) and 4.7 min (675 k-points) on 16 vCPUs (Intel Xeon)."]}}